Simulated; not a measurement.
{"what": "Modifying a surface, as before an etch: added F, on bare Pd(111)", "coverage": "4 F atoms in the cell, which is 5.1 per nm², or 1/3 for each (1×1) cell of the unreconstructed face", "series": "The coverage changes, through 1, 3, 4, 6, 9, 12, 18 and 24 in the cell.", "method": "Plane-wave PAW DFT in our DFT code, with a smooth cutoff centred on 570 eV, a shifted 4×4 mesh, a dipole correction, and Gaussian smearing of 0.2 eV, extrapolated to zero. Slabs and gases were relaxed in r²SCAN+rVV10. RPBE and rev-vdW-DF2 are single points on the r²SCAN+rVV10 structures and lattice, and of those only rev-vdW-DF2 has dispersion. The cell keeps the untreated lattice, so a modified layer can be strained. Energies have no zero-point, thermal or spin–orbit terms, and none is a barrier. Each slab's energy had a search for lower electronic states, spin-polarised ones included. Each gas is the lowest of a few shapes, in each functional's own lowest spin, which needn't be the measured ground state.", "starting_surface": "Pd₆₀, over 78.6 Å². The slab was cut from the bulk crystal, with 5 atomic layers. The lowest 2 are held at the bulk's places.", "search": "Basin hopping with short anneals, on the learned potentials PET-MAD-XS and PET-MAD-S (1.6), which have no spin, tried 8,406 structures, with the added atoms on the surface, in its bonds and beneath it. The lowest structures with other added elements were also tried here, first on a learned potential. The surface's own atoms could move, but none was added or lost. A structure didn't count if a molecule had come off, if two like added atoms had bonded, if one lay among the held atoms, or if it stood over 6 Å above the starting top. DFT calculated 16 of them and relaxed 7, with PET-MAD-S choosing the optimiser's steps. The lowest in this cell needn't be the real surface's form, nor one that it can reach.", "known_errors": "This kind's check against measurements passed for structures, and missed for energies and levels. In r²SCAN+rVV10, 25 bond lengths of adatoms on metals, Si and Ge were off by a mean 1.3% (0.03 Å), and the commonest site was right in all 30 layers, though for I on Ni(100) the lowest structure was a rebuilt one, and not the measured overlayer. It overbound H, O, Cl and I on metals by a mean 12% of the bond to the free atom (0.41 eV in 14 cases, against a mark of 8%), and by 28% in the four with a halogen. On those 14, rev-vdW-DF2 erred by 12% and RPBE by 5%. They take the lowest calculated coverage, which can be below the measured one. In r²SCAN+rVV10, eight changes of a work function, ionisation energy or electron affinity were off by a mean 38% (0.51 eV, against a mark of 25%), and 11 of 12 measured signs were right. The largest error was 87% (2.6 eV), for O on diamond, where the search found a rebuilt layer that the real surface needn't have. Against nine measured enthalpies of reactions among main-group gases, the bare electronic energies were off by a mean 2% (0.16 eV) in r²SCAN+rVV10, 8% in RPBE, 5% in rev-vdW-DF2 and 2% in HSE06. Against four of tungsten's fluorides, which also lack spin–orbit coupling, r²SCAN+rVV10 overbound by a mean 7% (0.9 eV). Removal energies haven't been checked against measurements, and aren't etch rates. They can jump by several eV between coverages, with how well the hole heals. Of about 1,600 whose remaining atoms another calculation also reached, a fifth were over 10% lower with the rest in its lowest known form. RPBE's removal energies can be far below the others'. In one test each on Si, TiN and HfO₂, relaxing the slabs in RPBE at its own volume raised them by 1, 5 and 19% (up to 0.65 eV), which closed under a fifth of that difference. A second search, twice as hard and from another seed, ended over 0.05 eV a cell above or below the first in 3 of 78 plain overlayers, and in 33 of 76 rebuilt layers. Those 33 differed by a median 3% of the mean reaction energy (0.04 eV), and four by over 10%. On the same structures and one k-point, VASP differed from our DFT code by a mean 0.7% in both 173 reaction energies (0.01 eV) and 100 removal energies (0.03 eV).", "doubts": ["Some of these results are doubtful; see the notes after them."], "lowest_structure_in_r²SCAN+rVV10": "The added atoms lie on the surface, and break none of its back bonds.", "reaction_energies_eV (negative is downhill)": [{"reaction": "1/2 F₂(g) → F(surface)", "mean_from_the_starting_surface": {"r²SCAN+rVV10": -2.45, "RPBE": -1.74, "rev-vdW-DF2": -2.12}, "methods_on_its_sign": "they agree", "mean_from_3_to_4_in_the_cell": {"r²SCAN+rVV10": -2.25, "RPBE": -1.61, "rev-vdW-DF2": -2.03}}, {"reaction": "F(g) → F(surface)", "mean_from_the_starting_surface": {"r²SCAN+rVV10": -3.32, "RPBE": -2.72, "rev-vdW-DF2": -3.29}, "methods_on_its_sign": "they agree"}, {"reaction": "HF(g) → F(surface) + 1/2 H₂(g)", "mean_from_the_starting_surface": {"r²SCAN+rVV10": 0.36, "RPBE": 0.96, "rev-vdW-DF2": 0.59}, "methods_on_its_sign": "they agree"}], "taking_off_an_atom": {"about": "The energy to take one atom of the surface into the gas, alone or with ligands from within 5 Å. PET-MAD-S ranked up to 12 unlike atoms that have enough within that reach, mostly with only their own and the nearest others, and DFT relaxed what the easiest of those left behind. That had no further search, so each value is an upper bound on its reaction's energy in this cell. A lone atom was taken from a modified site. Bonds and moves are net changes, since a like atom can drop into the hole. Only these products were tried.", "from_this_surface": [{"leaves_as": "Pd(g)", "its_unpaired_electrons_in_r²SCAN+rVV10": 0, "energy_eV": {"r²SCAN+rVV10": 5.07, "RPBE": 3.21, "rev-vdW-DF2": 4.43}, "methods_on_the_sign": "they agree", "bonds_cut": {"Pd–Pd": 9, "Pd–F": 1}, "atoms_tried": 1, "largest_move_of_the_rest_Å": 0.16, "doubts": ["Some of these results are doubtful; see the notes after them."], "notes_on_the_results": {"doubts": ["It's magnetic in r²SCAN+rVV10 (25.3 μB over all atoms) but hardly or not at all in RPBE, so that may be r²SCAN's known excess of magnetism.", "In r²SCAN+rVV10 the program warned of: unconfirmed state.", "In RPBE the program warned of: unconfirmed state.", "In rev-vdW-DF2 the program warned of: unconfirmed state."]}}, {"leaves_as": "PdF₂(g)", "its_unpaired_electrons_in_r²SCAN+rVV10": 2, "energy_eV": {"r²SCAN+rVV10": 4.67, "RPBE": 2.29, "rev-vdW-DF2": 3.93}, "methods_on_the_sign": "they agree", "bonds_cut": {"Pd–Pd": 9, "Pd–F": 5}, "its_ligands": "It had 1 of its 2 ligands, and took 1 from other atoms.", "atoms_tried": 1, "largest_move_of_the_rest_Å": 0.1, "doubts": ["Some of these results are doubtful; see the notes after them."], "notes_on_the_results": {"doubts": ["It's magnetic in r²SCAN+rVV10 (24.7 μB over all atoms) but hardly or not at all in RPBE, so that may be r²SCAN's known excess of magnetism.", "In r²SCAN+rVV10 the program warned of: unconfirmed state.", "In RPBE the program warned of: unconfirmed state.", "In rev-vdW-DF2 the program warned of: unconfirmed state."]}}], "from_the_starting_surface": [{"leaves_as": "Pd(g)", "its_unpaired_electrons_in_r²SCAN+rVV10": 0, "energy_eV": {"r²SCAN+rVV10": 5.48, "RPBE": 3.9, "rev-vdW-DF2": 4.99}, "methods_on_the_sign": "they agree", "bonds_cut": {"Pd–Pd": 9}, "atoms_tried": 1, "largest_move_of_the_rest_Å": 0.06, "doubts": ["Some of these results are doubtful; see the notes after them."], "notes_on_the_results": {"doubts": ["It's magnetic in r²SCAN+rVV10 (23.8 μB over all atoms) but hardly or not at all in RPBE, so that may be r²SCAN's known excess of magnetism.", "In r²SCAN+rVV10 the program warned of: unconfirmed state.", "In RPBE the program warned of: unconfirmed state.", "In rev-vdW-DF2 the program warned of: unconfirmed state."]}}]}, "the_modified_layer": {"about": "All in r²SCAN+rVV10, as means over each group. For the surface's own atoms, two numbers are the values before and after the modification. Bonds are judged by distance. A back bond joins two of the starting surface's atoms, other than H and terminal groups, and counts as broken once it's 25% longer or another atom has gone into it. ICOHP (more negative for a stronger covalent bond, and not a bond energy) and the bond order ICOBI come from our DFT code's own, still provisional projection, and compare only between bonds of the same elements. Bader's charges are left out where their basins are in doubt. Löwdin's depend on the projection, and show only trends.", "added_atoms": [{"atoms": "4 F, bonded to 3 Pd, in an fcc hollow", "height_over_those_Å": 1.52, "Bader_charge_e": -0.63, "Löwdin_charge_e": -0.56, "F–Pd": {"length_Å": 2.227, "ICOHP_eV": -1.16, "ICOBI": 0.15}}], "lowest_and_highest_added_atom_over_the_starting_top_Å": [1.5, 1.5], "mean_distance_to_the_nearest_like_added_atom_Å": {"F": 4.76}, "the_surface's_atoms": [{"atoms": "12 Pd, bonded to 1 F of the added atoms", "rise_Å": -0.02, "Bader_charge_e": [-0.04, 0.19], "change_of_Löwdin_charge_e": 0.21, "size_of_the_Hirshfeld_moment_μB": [0.35, 0.52], "back_bonds_an_atom": {"before": 9.0, "kept": 9.0}, "kept_back_bonds": {"to": "Pd", "length_Å": [2.754, 2.746], "ICOHP_eV": [-0.91, -0.85], "ICOBI": [0.171, 0.156]}}], "broken_back_bonds_in_the_cell": 0, "the_cell's_net_and_summed_absolute_moments_μB": {"before": [24.22, 24.2], "after": [26.29, 26.2]}}, "levels_eV": {"work_function_before_and_after": {"r²SCAN+rVV10": [5.26, 6.58], "RPBE": [5.03, 6.24], "rev-vdW-DF2": [5.5, 6.66]}, "its_change": {"r²SCAN+rVV10": 1.32, "RPBE": 1.21, "rev-vdW-DF2": 1.16}}, "other_structures": {"others_that_r²SCAN+rVV10_relaxed_to_within_0.01_to_0.2_eV_a_cell": 3, "some_with_other_sites_or_bonds (which needn't be the next lowest)": [{"r²SCAN+rVV10_energy_above_this_one_eV_a_cell": 0.06, "added_atoms": "2 F bonded to 2 Pd; 2 F bonded to 3 Pd, in an fcc hollow. Broken bonds of the surface's own: 0."}, {"r²SCAN+rVV10_energy_above_this_one_eV_a_cell": 0.43, "added_atoms": "4 F bonded to 3 Pd. Broken bonds of the surface's own: 60. New ones: 60."}]}, "structure": {"about": "Relaxed in r²SCAN+rVV10, in Cartesian Å, and without its 36 deepest atoms.", "cell": [[9.529, 0.0, 0.0], [-4.765, 8.253, 0.0], [0.0, 0.0, 28.0]], "added": ["F -2.38 4.13 12.48", "F 4.77 0.00 12.48", "F 0.00 0.00 12.48", "F 2.39 4.13 12.48"], "others": ["Pd -0.81 1.41 10.96", "Pd -3.20 5.54 10.96", "Pd -0.81 6.84 10.96", "Pd 3.95 1.41 10.96", "Pd 6.33 2.72 10.96", "Pd -3.13 8.25 10.96", "Pd -0.75 4.13 10.96", "Pd 1.57 5.54 10.96", "Pd 3.95 6.84 10.96", "Pd 1.63 8.25 10.96", "Pd 4.01 4.13 10.96", "Pd 1.57 2.72 10.96", "Pd 0.80 1.38 8.73", "Pd -1.60 8.25 8.73", "Pd 3.17 8.25 8.73", "Pd 5.56 6.87 8.73", "Pd 7.95 2.74 8.73", "Pd -1.58 5.51 8.73", "Pd 5.56 1.38 8.73", "Pd 3.18 5.51 8.73", "Pd 5.55 4.13 8.73", "Pd 0.78 4.13 8.73", "Pd 0.80 6.87 8.73", "Pd 3.18 2.74 8.73"]}, "notes_on_the_results": {"doubts": ["It's magnetic in r²SCAN+rVV10 (26.2 μB over all atoms) but hardly or not at all in RPBE, so that may be r²SCAN's known excess of magnetism.", "In r²SCAN+rVV10 the program warned of: unconfirmed state.", "In RPBE the program warned of: unconfirmed state.", "In rev-vdW-DF2 the program warned of: unconfirmed state.", "Of the starting surface: It's magnetic in r²SCAN+rVV10 (24.2 μB over all atoms) but hardly or not at all in RPBE, so that may be r²SCAN's known excess of magnetism."]}, "run_times": ["r²SCAN+rVV10 relaxation of the starting surface in our DFT code, with other functionals' single points (60 atoms): 1,795 s on 16 vCPUs (AMD EPYC).", "r²SCAN+rVV10 relaxations of a gas in our DFT code, with other functionals' single points, 6 runs (1 to 3 atoms): 29 to 1,939 s each on 8 vCPUs (AMD EPYC, Intel Xeon).", "relaxations with the treatment undone, on the learned potential PET-MAD-S (1.6): 23 s on 32 vCPUs (AMD EPYC 9755).", "r²SCAN+rVV10 relaxations of the surfaces that products leave behind, in our DFT code, with other functionals' single points, 2 runs (59 to 63 atoms): 1,076 to 2,397 s each on 32 vCPUs (AMD EPYC).", "basin hopping on the learned potentials PET-MAD-XS and PET-MAD-S (1.6), 2 runs (64 atoms): 722 to 859 s each on 16 vCPUs (Intel Xeon).", "r²SCAN+rVV10 relaxations of a coverage's candidates in our DFT code, with other functionals' single points (64 atoms): 5,472 s on 32 vCPUs (AMD EPYC).", "relaxations with a learned potential, and not DFT, 3 runs (64 atoms): 1 s each on one shared H100."]}